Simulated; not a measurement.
{"formula": "C2H10ClN2O2P", "space_group": "P2_1", "property": "orbital make-up of the electronic states", "method": {"name": "r²SCAN+rVV10, with Löwdin's projections of the states", "program": "our DFT code", "known_error": "In our tests on 61 crystals, our DFT code and VASP agreed within 0.05 eV on a centre and 1 point on a share nine times in ten, but another choice of orbitals often changes a share by 10 to 60% of itself, and typically moves a centre by 0.1 eV, or by 0.3 for an early metal's d and 0.7 for a metal's p."}, "notes": ["Our DFT code projects the states on free atoms' orbitals, made orthogonal by Löwdin's method, and our own script averages over energy, so counts and shares are approximate.", "A shell's centre is the mean energy of the middle 80% of its filled states, over all its element's atoms, and its marks are the means around their 10% and 90% points. Its count includes its share of the bonds, so a formally empty shell has one too.", "What a shell has below the lowest energy that is counted, as in the 2s bands of N, O and F, is left out, so its count can be short.", "Energies are from the valence-band top, and states are counted down to −12 eV. A shell may have gaps between its marks, so its centre is a mean and needn't be a level. Weight in a distant band can pull a mark far out, and the centre too.", "The shares of the highest filled and the lowest empty state are means over any states that are degenerate with them. Those within 0.3 eV can differ, since a flatter band nearby can outweigh that state.", "The rest of the states lies in shells that aren't named, such as most elements' outer s, or in no orbital, as between the atoms.", "The remaining notes are on the crystal's structure and ground state.", "In a crystal of molecules, the gap in r²SCAN+rVV10 was typically 35 to 45% narrower than by G₀W₀ in our tests."], "values": {"filled_shells": {"C 2p": {"electrons_per_atom": 3.2, "centre_eV": -4.76, "lower_mark_eV": -8.0, "upper_mark_eV": -1.2}, "H 1s": {"electrons_per_atom": 0.6, "centre_eV": -6.08, "lower_mark_eV": -9.8, "upper_mark_eV": -3.0}, "P 3p": {"electrons_per_atom": 1.6, "centre_eV": -4.73, "lower_mark_eV": -9.9, "upper_mark_eV": -3.0}, "O 2p": {"electrons_per_atom": 5.0, "centre_eV": -2.09, "lower_mark_eV": -5.3, "upper_mark_eV": -0.6}, "N 2p": {"electrons_per_atom": 3.9, "centre_eV": -7.0, "lower_mark_eV": -8.8, "upper_mark_eV": -3.5}, "Cl 3p": {"electrons_per_atom": 5.7, "centre_eV": -0.5, "lower_mark_eV": -1.0, "upper_mark_eV": -0.2}}, "shares_within_0.3_eV_of_the_valence_band_top_percent": {"Cl 3p": 73, "O 2p": 13, "C 2p": 7, "N 2p": 4, "H 1s": 1, "the rest": 2}, "shares_within_0.3_eV_of_the_conduction_band_bottom_percent": {"H 1s": 35, "C 2p": 11, "P 3p": 9, "O 2p": 4, "N 2p": 2, "Cl 3p": 1, "the rest": 39}, "shares_of_the_highest_filled_state_percent": {"Cl 3p": 92, "N 2p": 3, "C 2p": 2, "O 2p": 1, "H 1s": 1, "the rest": 1}, "shares_of_the_lowest_empty_state_percent": {"H 1s": 45, "C 2p": 9, "P 3p": 3, "O 2p": 2, "N 2p": 1, "the rest": 38}}, "structure": {"cell": {"a": 4.925, "b": 7.549, "c": 8.3, "beta": 94.92}, "sites": [["C", "2a", 0.1198, 0, 0.2765], ["C", "2a", 0.1798, 0.3788, 0.2945], ["H", "2a", -0.0322, 0.8968, 0.2889], ["H", "2a", 0.051, 0.5555, 0.1167], ["H", "2a", 0.1105, 0.0415, 0.1505], ["H", "2a", 0.154, 0.0452, 0.7299], ["H", "2a", 0.1685, 0.8838, 0.8735], ["H", "2a", 0.2747, 0.4757, 0.3792], ["H", "2a", 0.3344, 0.3345, 0.2167], ["H", "2a", 0.3869, 0.8454, 0.4245], ["H", "2a", 0.4489, 0.8437, 0.2296], ["H", "2a", 0.4631, 0.5237, 0.6533], ["P", "2a", 0.0513, 0.19, 0.4042], ["O", "2a", 0.2206, 0.1704, 0.5629], ["O", "2a", 0.2536, 0.7087, 0.5938], ["N", "2a", 0.0411, 0.9708, 0.8062], ["N", "2a", 0.3929, 0.9239, 0.3226], ["Cl", "2a", 0.4002, 0.6797, 0.0141]], "relaxed_in": "r²SCAN+rVV10", "starting_structure": "a measured one from the Crystallography Open Database"}, "ground_state": {"method": "r²SCAN+rVV10", "program": "our DFT code", "energy_above_hull_meV_per_atom": 89, "magnetic_order": "none"}, "run_times": {"this_property": ["Our DFT code, r²SCAN+rVV10 single point with density of states (36 atoms, 60 k-points, 672-point k-mesh for the density of states): 67 s on 16 vCPUs (AMD EPYC)."]}}